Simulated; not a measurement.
{"formula": "(H3O)SbF6", "space_group": "I2_13", "property": "Bader charges", "method": {"name": "r²SCAN+rVV10, with Bader's analysis of the density", "program": "our DFT code", "known_error": "In our tests on over 100 crystals, our DFT code's and VASP's mean charges of an element differed by 0.01 e in the median, and by about 0.3 e at most, in perchlorates, where our DFT code's match a calculation with all the electrons."}, "notes": ["A Bader charge is not an oxidation state: in a salt it's usually smaller, and in an alloy it also counts how the atoms share the space.", "Our own script averages the atoms' charges, and gives any maximum of the density on a bond between two like atoms of a non-metal or metalloid to those atoms.", "The values leave out spin–orbit coupling.", "The remaining notes are on the crystal's structure and ground state.", "In a crystal of molecules, the gap in r²SCAN+rVV10 was typically 35 to 45% narrower than by G₀W₀ in our tests."], "values": {"mean_charges_e": {"Sb": 3.42, "O": -1.22, "H": 0.7, "F": -0.72}, "mean_basin_volumes_Å3": {"Sb": 8.2, "O": 16.8, "H": 1.3, "F": 15.5}}, "structure": {"cell": {"a": 9.943}, "sites": [["Sb", "8a", 0.2489, 0.2489, 0.2489], ["O", "8a", -0.0059, -0.0059, -0.0059], ["H", "24c", 0.0459, 0.4465, 0.9247], ["F", "24c", 0.1032, 0.1492, 0.3144], ["F", "24c", 0.1008, 0.3576, 0.8038]], "relaxed_in": "r²SCAN+rVV10", "starting_structure": "a measured one from the Crystallography Open Database"}, "ground_state": {"method": "r²SCAN+rVV10", "program": "our DFT code", "energy_above_hull_meV_per_atom": 0, "magnetic_order": "none"}, "notes_on_the_results": {"notes": ["The remaining notes are on the crystal's structure and ground state.", "Its volume ends 5% smaller than in the measured structure from which it began. The calculation leaves out thermal and zero-point expansion."]}, "run_times": {"this_property": ["Our DFT code, r²SCAN+rVV10 single point with Bader charges (44 atoms, 5×5×5 k-mesh): 24 s on 16 vCPUs (Intel Xeon)."]}}